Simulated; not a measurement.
{"property": "migration barrier of a dopant or an impurity", "host": "CdTe", "host_structure": "zinc-blende", "guest": "Br", "defect": "interstitial Br", "charge": 1, "unpaired_electrons": 0, "choice_of_charge": "A rough first look in r²SCAN tried the charges +1 and −1. This one was taken as the lowest of those over part of the gap. It needn't be the stable one at a given Fermi level.", "definition": "The highest point of the lowest path that was found on which the guest can travel without end in at least one direction, counted from the defect's lowest form (a form is a relaxed local minimum), at a fixed charge and spin. As for diffusion in equilibrium, the path needn't pass through that form, though a guest that starts there has to get out of it first. The guest may take a host atom's site while that atom stays beside it (within 3.3 Å for the lowest form, unless the path has a lower one, and about 4.7 Å on the way, or 0.3 Å more in the larger cell). It leaves out the energy to form the defect, and any trapping at others.", "method": "Plane-wave PAW DFT in our DFT code, on the host's r²SCAN lattice, with the supercell fixed and all atoms free. Forms were relaxed from many starts and joined by climbing-image elastic bands, in r²SCAN at 420 eV, in 64 sites with 2×2×2 k-points. The search then went on from its low forms and hops in 128 sites with one mean-value k-point. In all it took 70 relaxations and 45 bands in r²SCAN. r²SCAN's barrier is from single points on the deciding structures, at 520 eV with 2×2×2 k-points. HSE06's adds to each of those the change from r²SCAN to HSE06 in the 64-site cell, where both relaxed the forms and the bands. HSE06 had no search of its own. The barrier has no spin polarisation. Single points at 420 eV, with the searches' k-points, then tested the lowest form and the highest saddle against r²SCAN's triplet and, if that lay under 2.5 eV above, against a start with opposite spins. Warnings about magnetism can come from those. A charged cell has a uniform background, and no correction, which would nearly cancel in a barrier. There is no zero-point, thermal, spin–orbit or added dispersion term.", "known_errors": "Against measured barriers of interstitials, r²SCAN missed 13 in covalent semiconductors, mostly silicon, by 0.11 eV on average (at worst 0.75 too low); 5 of H, Li and He in TiO₂, SnO₂ and In₂O₃ by 0.42 eV on average (at worst 1.15 too low); and 10 loosely measured ones, most in nitrides, by 0.43 eV on average (at worst 1.15 too low). HSE06 did about as well. None was of a halogen or in HfO₂, ZrO₂ or Al₂O₃, and a measured barrier can include trapping or be along a harder direction. The search can miss a lower form or path. A second one, with other random starts and twice the effort, moved 3 of 97 barriers by over 0.1 eV. VASP, on the same structures, came within 0.02 eV of 18 r²SCAN barriers of closed-shell defects in hosts with a gap, on average, and 0.11 at worst.", "migration_barrier_eV": {"r2SCAN": 0.56, "HSE06": 0.54}, "r2SCAN_barrier_is_for_travel": "in all three dimensions", "directions": {"about": "These are r²SCAN's as relaxed, and those by extent count from form A. Directions and planes are in the conventional cell, and stand for their equivalents, which together may span more dimensions than one path does. All but the lowest had a lighter search, and so are upper bounds.", "r2SCAN_barriers_by_extent_of_travel_eV": {"in all three dimensions": 0.53}}, "path": {"about": "Structures and energies here are r²SCAN's as relaxed, before the final single points, and energies count from form A. A letter stands for all of a form's copies by symmetry, and a hop may be taken either way. Up to five of the lowest forms are listed, with those on the path. Other atoms than those named may lie well off their sites. A hop's end can differ from its form's energy, since with few k-points the copies do, and since nearly alike structures count as one form.", "forms": {"A": {"r2SCAN_energy_eV": 0.0, "is": "Br between the sites, with a displaced Te atom 3.0 Å from it. Nearest to the guest are 1 Cd at 2.76 Å, 2 Cd at 2.97 to 3.03 Å and 1 Te at 3.05 Å."}, "B": {"r2SCAN_energy_eV": -0.08, "is": "Br between the sites, with a displaced Te atom 3.0 Å from it. Nearest to the guest are 1 Cd at 2.74 Å, 1 Te at 3.02 Å and 2 Cd at 3.04 Å."}, "C": {"r2SCAN_energy_eV": -0.05, "is": "Br between the sites. Nearest to the guest are 1 Te at 2.71 Å and 1 Cd at 2.73 Å."}, "D": {"r2SCAN_energy_eV": 0.05, "is": "Br between the sites. Nearest to the guest are 1 Te at 2.62 Å and 1 Cd at 2.76 Å."}, "E": {"r2SCAN_energy_eV": 1.41, "is": "Br between the sites. Nearest to the guest are 4 Cd at 2.84 to 2.88 Å and 6 Te at 3.39 to 3.52 Å."}}, "hops": [{"hop": 1, "between": ["C", "A"], "largest_moves": "Br by 1.9 Å, Te by 1.6 Å and Cd by 1.2 Å", "r2SCAN_energies_along_it_eV": [-0.05, 0.07, 0.23, 0.13, -0.04, -0.06, -0.08]}, {"hop": 2, "between": ["A", "D"], "largest_moves": "Br by 1.8 Å and Te by 1.3 Å", "r2SCAN_energies_along_it_eV": [-0.01, 0.01, 0.05, 0.08, 0.19, 0.05, -0.04]}, {"hop": 3, "between": ["A", "A"], "largest_moves": "Te by 2.3 Å, Cd by 1.2 Å and Br by 0.7 Å", "r2SCAN_energies_along_it_eV": [0.0, 0.05, 0.19, 0.53, 0.13, -0.05, -0.08], "is_the_highest": true}], "a_sequence_of_hops_that_repeats": [1, 2, 3], "at_the_highest_saddle": "Nearest to the guest are 1 Te at 2.55 Å and 2 Cd at 2.91 to 2.93 Å."}, "r2SCAN_as_relaxed_by_sites_in_the_supercell_eV": {"64": 0.56, "128": 0.62, "64, for the larger cell's form and saddle": 0.56}, "structures": {"about": "The cells are the host's r²SCAN ones. The atoms are those within 4.5 Å of the guest, in Å from it, as r²SCAN relaxed them. The saddle needn't lie beside the lowest form.", "space_group": "F-43m (216)", "conventional_cell_ang": [[6.557, 0.0, 0.0], [0.0, 6.557, 0.0], [0.0, 0.0, 6.557]], "supercell_ang": [[0.0, 13.115, 13.115], [13.115, 0.0, 13.115], [13.115, 13.115, 0.0]], "lowest_form": ["Br 0.00 0.00 0.00", "Cd -1.22 1.16 -2.18", "Cd 2.50 0.82 1.38", "Cd -0.78 -2.61 1.33", "Te 2.11 -2.20 -0.10", "Te -2.72 2.64 -0.35", "Te 0.74 2.44 2.92", "Te -2.46 -0.86 2.88", "Cd -0.90 4.09 1.29", "Cd 2.34 -2.42 -2.81", "Cd -4.14 0.80 1.29", "Te 0.75 2.48 -3.65"], "highest_saddle": ["Br 0.00 0.00 0.00", "Te 0.47 -0.47 -2.46", "Cd 2.32 1.65 0.58", "Cd -1.67 -2.35 0.55", "Te 0.33 3.03 1.97", "Te -3.08 -0.38 1.95", "Cd -1.31 1.25 3.50", "Cd -1.45 1.40 -3.46", "Te 3.69 -0.43 1.81", "Te 0.39 -3.73 1.80", "Te -2.86 2.81 -1.49", "Cd 1.99 -2.03 3.44"]}, "warnings_in_any_run_including_those_set_aside": {"cutoff_below_recommended": "The cutoff of 420 eV is below the recommended 500 eV.", "barrier_in_doubt": "The path is highest at an end point, so it has no barrier, to the accuracy of force_tolerance.", "neb_end_point": "The last end point has a residual force of 0.227 eV/Å, so the barrier from this end point is underestimated.", "lost_moment": "An atom or the cell lost its initial magnetic moment."}, "run_times": ["a first look at one charge, with several r²SCAN relaxations side by side, in our DFT code (65 atoms): 2,080 s on 16 vCPUs (AMD EPYC).", "a stretch of the search, which is many r²SCAN relaxations and elastic bands, in our DFT code, 8 runs (65 to 129 atoms): 630 to 6,853 s each on 16 vCPUs (AMD EPYC).", "r²SCAN single point, in our DFT code, 2 runs (65 atoms): 122 to 157 s each on 16 vCPUs (AMD EPYC).", "r²SCAN single point, at the higher cutoff and on the finer mesh, in our DFT code, 4 runs (129 atoms): 325 to 387 s each on 16 vCPUs (AMD EPYC).", "relaxations in r²SCAN and then in HSE06, in our DFT code, 3 runs (65 atoms): 791 to 938 s each on 16 vCPUs (AMD EPYC).", "elastic bands in r²SCAN and then in HSE06, with their ends' relaxations, in our DFT code (65 atoms): 1,964 s on 32 vCPUs (AMD EPYC).", "HSE06 single point, in our DFT code (65 atoms): 672 s on 16 vCPUs (AMD EPYC).", "r²SCAN single points that test a closed shell against spin-polarised states, in our DFT code (129 atoms): 691 s on 16 vCPUs (AMD EPYC).", "r²SCAN and HSE06 single points that test a closed shell against spin-polarised states, in our DFT code, 2 runs (65 atoms): 4,511 to 4,679 s each on 16 vCPUs (AMD EPYC)."]}